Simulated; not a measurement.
{"series": "Guests making the same hops into vacancies of amorphous W₅₀Si₂₀N₃₀, in which only the guest changes", "guest": "In", "host": "amorphous W₅₀Si₂₀N₃₀", "what": "One In atom on a site of W, hopping into a vacancy of that site's element beside it. A real glass needn't diffuse by vacancies, which can close up, above all when it's warm.", "method": "Plane-wave PAW DFT in our DFT code, in neutral cells at the host's own lattice, with a Gaussian smearing of 0.1 eV and no vibrational terms. r²SCAN relaxed the atoms to about 0.025 eV/Å, and ran climbing-image elastic bands to 0.06, at the one k-point (¼, ¼, ¼) and without the program's default test that a top has only one unstable direction. Its energies are single points with a search for lower electronic states, on a shifted 2×2×2 mesh, with a smooth cutoff centred on 510 eV, and are extrapolated to no smearing. PBEsol and RPBE have the same structures, scaled to the host's volume in that functional, with no relaxation or search of their own, so a very low barrier can come out negative. They start from r²SCAN's state, or for a foreign guest from V to Ni afresh, with a moment on it.", "search": "The learned potential PET-MAD-S 1.6 tried 24 random vacancies, each with up to three of its nearest like atoms. 24 stayed open at both ends of a hop with a barrier, and each took its easiest such hop. r²SCAN ran 12 of them for the host's own atom, and these are among those that it confirmed. So they aren't a fair sample of all its sites, and probably favour that atom over a guest. A guest starts from that atom's band. The potential also relaxed three bowed paths for it, and r²SCAN ran the lowest that went another way, if that was about as low. Other neighbours' hops, and the vacancy's way back round the guest, weren't tried.", "definitions": "The substitution energy is that of exchanging a host atom for the guest, with both elements as reservoirs. It and the binding count from any lower state to which the host relaxed once its atom was put back (host_settled_by_eV). A vacancy's formation energy is against its own element too. The binding is positive where the guest makes the vacancy cheaper to form. The barrier is the path's top over its start. The activation over the host's own atom is the guest's barrier, less that atom's on the same hop and less the binding. An element's reference is its crystal, relaxed in each functional: body-centred tetragonal In; body-centred cubic W. A rate is (kT/h) exp(−barrier/kT), with that prefactor assumed, for a guest that is already at the start. It ignores the hop back, and so is no rate of diffusion. Neighbours lie within 0.45 Å of the sum of the two covalent radii. Charges and volumes are Bader's, and are null where the program warned of unstable basins at or beside the guest, and for Be, whose charges proved erratic. Moments are Hirshfeld's, and in a host that is otherwise no magnet a small one on the cell alone may be an artefact. atoms_near lists those within 3.6 Å of the guest, by their x, y and z from it in Å. band is at the one k-point, and gives each image's distance of the guest from its start in Å, and its energy in eV. Of the other bands, an unfinished one was usually stopped as too high, so its top is no saddle, and one to no well ends under 0.05 eV below its top. band's_warnings are the program's own codes. estimated_change_at_a_relaxed_volume_eV comes from the pressures and the bulk modulus, and isn't included in any value.", "lab_check": "This sort of host hasn't been checked. In metallic glasses, changes between guests in the main method's mean activation over the host's own atom missed those in measured activation energies of diffusion by 105% of their size.", "known_errors": "Sites differ, and one guest's barriers in one host scatter by a median 60% of their mean. A missed path leaves a barrier too high. Twice as many bowed paths from another seed moved 48 barriers by a mean of 0.000 eV (0.0% of their mean size). Going from the one k-point to the mesh moved 1309 barriers of voids and vacancies by a mean of 0.05 eV (5% of their mean size), and a 3×3×3 mesh then moved 16 voids' barriers by a mean of 0.02 eV (1% of their mean size). VASP's r²SCAN, on the same structures, differed from 23 barriers by a mean of 0.005 eV (0.5% of their mean size). The test of a top's order left 13 voids' barriers unchanged, 12 of them in metallic glasses. Three more, in trial cells of nitrides, gave no comparison, as the repeat found a lower start. No larger cell was tried.", "note": "These cells have only 0.4 to 0.9 N beside each Si, against 2.2 to 3.2 in our W–Si–N glasses with more N. So fast a quench may leave too few Si–N bonds, and the effect on these values is untested.", "the_host": {"cells": "3 periodic cells with no surface, chosen from four or five for a low energy and no strong Bragg peak, though so small a cell can be partly ordered or demixed. Learned potentials quenched them from the melt (NEP89, under 1 GPa, at about 8 and 30 K/ps; PET-MAD-S 1.6 at about 200 K/ps), with springs to keep hot anions from pairing. The learned PET-MAD-S 1.6 annealed each briefly and kept whichever of 340 or more local disturbances, swaps of unlike atoms among them, lowered it, and r²SCAN relaxed it to about zero stress. Such a glass can still settle further, and a deposited film can be more porous, less pure or crystalline.", "atoms_in_a_cell": {"N": 33, "Si": 22, "W": 55}, "in_r²SCAN_without_spin": {"density_g_cm3": 13.04, "one_cell's_rough_bulk_modulus_GPa": 250, "states_at_the_Fermi_level_per_eV_and_atom": 0.35, "mean_Bader_charges_e": {"N": -1.6, "Si": 0.22, "W": 0.87}}}, "over_the_hops": {"on_W_sites": {"substitution_energy_eV": {"count": 4, "mean": {"r²SCAN": 1.97, "PBEsol": 2.07, "RPBE": 2.08}, "r²SCAN's_range": [1.6, 2.52], "r²SCAN's_standard_error": 0.2, "methods'_agreement_beyond_0.05_eV": {"on_each_member's_sign": {"agree": 4, "disagree": 0}, "on_each_pair's_order": {"agree": 5, "disagree": 1}}}, "binding_to_the_vacancy_eV": {"count": 1, "mean": {"r²SCAN": 0.73, "PBEsol": 0.67, "RPBE": 0.68}, "methods'_agreement_beyond_0.05_eV": {"on_each_member's_sign": {"agree": 1, "disagree": 0}}}, "barrier_eV": {"count": 1, "mean": {"r²SCAN": 0.37, "PBEsol": 0.13, "RPBE": 0.35}, "methods'_agreement_beyond_0.05_eV": {"on_each_member's_sign": {"agree": 1, "disagree": 0}}}, "activation_over_the_host's_own_atom_eV": {"count": 1, "mean": {"r²SCAN": -2.53, "PBEsol": -2.46, "RPBE": -2.42}, "methods'_agreement_beyond_0.05_eV": {"on_each_member's_sign": {"agree": 1, "disagree": 0}}}}}, "hops": [{"hop": 1, "cell": 1, "between_sites_of": "W", "no_barrier": "From both sites the guest relaxed to within 1 Å of one place, so it makes no hop between them.", "no_binding": "The guest's places with and without the vacancy are 1.2 Å apart, so the difference between two sites might count as binding.", "doubts": ["At the start, the guest lies over 1 Å from its place in the hop of the host's own atom.", "Some of these results are doubtful; see the notes after them."], "substitution_energy_eV": {"r²SCAN": 1.95, "PBEsol": 1.88, "RPBE": 1.96}, "barrier_of_the_host's_own_atom_eV": {"r²SCAN": 0.62, "PBEsol": 0.72, "RPBE": 0.6}, "vacancy's_formation_energy_with_no_guest_eV": {"r²SCAN": 0.87, "PBEsol": 1.11, "RPBE": 0.58}, "host_settled_by_eV": {"r²SCAN": 1.08}, "in_r²SCAN": {"with_no_vacancy": {"distance_from_the_site_Å": 0.2, "neighbours": {"N": {"count": 4, "shortest_Å": 2.31, "mean_Å": 2.4}, "Si": {"count": 2, "shortest_Å": 2.61, "mean_Å": 2.77}, "W": {"count": 6, "shortest_Å": 2.65, "mean_Å": 3.08}}, "charge_e": 0.84, "volume_Å³": 15.1, "moment_μB": 0.0}, "at_the_start": {"neighbours": {"N": {"count": 2, "shortest_Å": 2.23, "mean_Å": 2.38}, "W": {"count": 7, "shortest_Å": 2.98, "mean_Å": 3.17}}, "charge_e": 0.74, "volume_Å³": 18.6, "moment_μB": 0.0}}, "notes_on_the_results": {"doubts": ["The host settled by 1.1 eV around this guest, so its cell is no longer quite the one that other guests met."]}}, {"hop": 2, "cell": 2, "between_sites_of": "W", "barrier_eV": {"r²SCAN": 0.37, "PBEsol": 0.13, "RPBE": 0.35}, "end_over_start_eV": {"r²SCAN": 0.22, "PBEsol": -0.06, "RPBE": 0.33}, "substitution_energy_eV": {"r²SCAN": 2.52, "PBEsol": 2.53, "RPBE": 2.57}, "binding_to_the_vacancy_eV": {"r²SCAN": 0.73, "PBEsol": 0.67, "RPBE": 0.68}, "activation_over_the_host's_own_atom_eV": {"r²SCAN": -2.53, "PBEsol": -2.46, "RPBE": -2.42}, "barrier_of_the_host's_own_atom_eV": {"r²SCAN": 2.16, "PBEsol": 1.92, "RPBE": 2.09}, "vacancy's_formation_energy_with_no_guest_eV": {"r²SCAN": 1.07, "PBEsol": 1.34, "RPBE": 0.92}, "log10_of_the_hop's_rate_per_s": {"100 °C": {"r²SCAN": 7.9, "PBEsol": 11.1, "RPBE": 8.2, "spread": 3.2}, "400 °C": {"r²SCAN": 10.4, "PBEsol": 12.1, "RPBE": 10.6, "spread": 1.7}}, "in_r²SCAN": {"with_no_vacancy": {"distance_from_the_site_Å": 0.4, "neighbours": {"N": {"count": 1, "shortest_Å": 2.11, "mean_Å": 2.11}, "Si": {"count": 3, "shortest_Å": 2.68, "mean_Å": 2.7}, "W": {"count": 8, "shortest_Å": 2.68, "mean_Å": 3.08}}, "charge_e": 0.47, "volume_Å³": 15.7, "moment_μB": 0.0}, "at_the_start": {"neighbours": {"N": {"count": 1, "shortest_Å": 2.12, "mean_Å": 2.12}, "Si": {"count": 3, "shortest_Å": 2.65, "mean_Å": 2.72}, "W": {"count": 7, "shortest_Å": 2.8, "mean_Å": 3.09}}, "charge_e": 0.59, "volume_Å³": 16.2, "moment_μB": 0.0}, "at_the_top": {"neighbours": {"N": {"count": 1, "shortest_Å": 2.13, "mean_Å": 2.13}, "Si": {"count": 4, "shortest_Å": 2.6, "mean_Å": 2.83}, "W": {"count": 5, "shortest_Å": 2.81, "mean_Å": 3.07}}, "charge_e": 0.77, "volume_Å³": 16.3, "moment_μB": 0.0, "atoms_near": "N 2.01 0.11 0.69; Si -0.43 -2.11 -1.45; W -2.28 1.59 -0.46; W -2.49 -1.34 0.00; N -1.61 0.72 -2.23; Si -2.08 0.25 1.94; W 1.60 2.17 0.98; Si -0.84 2.22 1.65; Si 2.84 -0.27 -0.80; Si -0.74 -3.01 1.17; W -0.12 3.28 -0.72; N 2.64 -2.04 -0.93; W -0.01 0.52 3.44; W 1.22 -1.96 2.69"}, "moving_most_across_the_top": "the guest", "at_the_end": {"neighbours": {"N": {"count": 2, "shortest_Å": 2.46, "mean_Å": 2.48}, "Si": {"count": 1, "shortest_Å": 2.78, "mean_Å": 2.78}, "W": {"count": 7, "shortest_Å": 2.85, "mean_Å": 3.06}}, "charge_e": 0.69, "volume_Å³": 16.8, "moment_μB": 0.0}, "jump_Å": 2.32, "neighbours_left_behind": 8, "other_atoms_that_moved_over_1_Å": [], "band": [[0.0, 0.0], [0.1, 0.05], [0.3, 0.13], [0.8, 0.38], [1.1, 0.45], [1.5, 0.36], [1.9, 0.32], [2.2, 0.32], [2.3, 0.21]], "moved_with_spin": false, "rise_in_the_cell's_pressure_from_start_to_top_GPa": -1.07, "estimated_change_at_a_relaxed_volume_eV": {"barrier": 0.0}}}, {"hop": 3, "cell": 2, "between_sites_of": "W", "no_barrier": "From both sites the guest relaxed to within 1 Å of one place, so it makes no hop between them.", "no_binding": "The guest's places with and without the vacancy are 2.5 Å apart, so the difference between two sites would count as binding.", "doubts": ["At the start, the guest lies over 1 Å from its place in the hop of the host's own atom."], "substitution_energy_eV": {"r²SCAN": 1.82, "PBEsol": 2.1, "RPBE": 2.0}, "barrier_of_the_host's_own_atom_eV": {"r²SCAN": 0.49, "PBEsol": 0.6, "RPBE": 0.44}, "in_r²SCAN": {"with_no_vacancy": {"distance_from_the_site_Å": 1.0, "neighbours": {"N": {"count": 3, "shortest_Å": 2.07, "mean_Å": 2.16}, "W": {"count": 7, "shortest_Å": 2.77, "mean_Å": 3.1}}, "charge_e": 1.16, "volume_Å³": 14.4, "moment_μB": 0.0}, "at_the_start": {"neighbours": {"N": {"count": 1, "shortest_Å": 2.16, "mean_Å": 2.16}, "Si": {"count": 1, "shortest_Å": 2.86, "mean_Å": 2.86}, "W": {"count": 7, "shortest_Å": 2.78, "mean_Å": 3.07}}, "charge_e": 0.53, "volume_Å³": 18.3, "moment_μB": 0.0}}}, {"hop": 4, "cell": 3, "between_sites_of": "W", "no_barrier": "From both sites the guest relaxed to within 1 Å of one place, so it makes no hop between them.", "no_binding": "The guest's places with and without the vacancy are 1.4 Å apart, so the difference between two sites might count as binding.", "doubts": ["At the start, the guest lies over 1 Å from its place in the hop of the host's own atom."], "substitution_energy_eV": {"r²SCAN": 1.6, "PBEsol": 1.77, "RPBE": 1.79}, "barrier_of_the_host's_own_atom_eV": {"r²SCAN": 1.58, "PBEsol": 1.82, "RPBE": 1.44}, "vacancy's_formation_energy_with_no_guest_eV": {"PBEsol": 1.72, "RPBE": 1.43}, "in_r²SCAN": {"with_no_vacancy": {"distance_from_the_site_Å": 0.6, "neighbours": {"N": {"count": 1, "shortest_Å": 2.29, "mean_Å": 2.29}, "Si": {"count": 3, "shortest_Å": 2.69, "mean_Å": 2.73}, "W": {"count": 7, "shortest_Å": 2.79, "mean_Å": 3.1}}, "charge_e": 0.6, "volume_Å³": 16.3, "moment_μB": 0.0}, "at_the_start": {"neighbours": {"Si": {"count": 2, "shortest_Å": 2.55, "mean_Å": 2.66}, "W": {"count": 6, "shortest_Å": 2.71, "mean_Å": 2.99}}, "charge_e": 0.22, "volume_Å³": 19.4, "moment_μB": 0.0, "atoms_near": "Si -2.04 -1.00 1.17; W 2.16 -1.64 -0.04; Si 0.80 1.12 -2.39; W 2.29 1.47 0.72; W -0.04 2.84 0.31; W -2.61 1.20 0.04; W 0.05 -2.70 1.77; N -1.48 2.66 -1.09; N 0.60 -1.13 3.07; Si -3.00 -0.77 -1.41; N 0.92 -3.27 -0.30; W 2.37 -0.66 2.38; N -0.70 -1.77 -2.98; W 1.11 -1.14 -3.22"}}}], "run_times": ["r²SCAN relaxations and elastic bands in our DFT code, for a hop into a vacancy, 4 runs (109 atoms): 31 to 70 s each on one H200.", "searches for lower electronic states, and single points in r²SCAN, PBEsol and RPBE, in our DFT code, 4 runs (109 atoms): 2,200 to 2,543 s each on 16 vCPUs (AMD EPYC).", "a search for paths on the learned potential PET-MAD-S 1.6, 4 runs (109 atoms): 56 to 610 s each on 4 vCPUs (AMD EPYC).", "r²SCAN relaxations and elastic bands in our DFT code, for a hop into a vacancy, 4 runs (109 atoms): 17 to 29 s each on one H100.", "searches for lower electronic states, and single points in r²SCAN, PBEsol and RPBE, in our DFT code, 9 runs (109 to 110 atoms): 29 to 89 s each on one H100.", "r²SCAN relaxations in our DFT code, of a guest on the host's site, 4 runs (110 atoms): 213 to 273 s each on 8 vCPUs (AMD EPYC 9755).", "r²SCAN relaxation of an element's crystal in our DFT code, 2 runs (1 atoms): 9 to 19 s each on 8 vCPUs (AMD EPYC).", "PBEsol relaxation of an element's crystal in our DFT code, 2 runs (1 atoms): 7 to 16 s each on 8 vCPUs (AMD EPYC).", "RPBE relaxation of an element's crystal in our DFT code, 2 runs (1 atoms): 8 to 20 s each on 8 vCPUs (AMD EPYC).", "searches for lower electronic states, and single points in r²SCAN, PBEsol and RPBE, in our DFT code, 3 runs (110 atoms): 29 to 40 s each on one H200."]}